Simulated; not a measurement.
{"formula": "C17H10FN3O2", "space_group": "P-1", "property": "Bader charges", "method": {"name": "r²SCAN+rVV10, with Bader's analysis of the density", "program": "our DFT code", "known_error": "In our tests on over 100 crystals, our DFT code's and VASP's mean charges of an element differed by 0.01 e in the median, and by about 0.3 e at most, in perchlorates, where our DFT code's match a calculation with all the electrons."}, "notes": ["Sites are numbered by element in the order of the structure's list, and are given only where an element's atoms differ by 0.05 e or more.", "A Bader charge is not an oxidation state: in a salt it's usually smaller, and in an alloy it also counts how the atoms share the space.", "Our own script averages the atoms' charges, and gives any maximum of the density on a bond between two like atoms of a non-metal or metalloid to those atoms.", "The remaining notes are on the crystal's structure and ground state.", "In a crystal of molecules, the gap in r²SCAN+rVV10 was typically 35 to 45% narrower than by G₀W₀ in our tests."], "structure": {"cell": {"a": 5.642, "b": 7.274, "c": 15.568, "alpha": 80.45, "beta": 90, "gamma": 85.94}, "sites": [["C", "2i", 0.0123, 0.0434, 0.1146], ["C", "2i", 0.0069, 0.8533, 0.3537], ["C", "2i", 0.0226, 0.437, 0.2415], ["C", "2i", 0.0282, 0.6763, 0.581], ["C", "2i", 0.0568, 0.4913, 0.1529], ["C", "2i", 0.0833, 0.953, 0.197], ["C", "2i", 0.0697, 0.0494, 0.7322], ["C", "2i", 0.1056, 0.1552, 0.5673], ["C", "2i", 0.1268, 0.4066, 0.8968], ["C", "2i", 0.189, 0.2683, 0.377], ["C", "2i", 0.189, 0.5134, 0.7183], ["C", "2i", 0.2096, 0.5717, 0.6271], ["C", "2i", 0.214, 0.8691, 0.8957], ["C", "2i", 0.2966, 0.958, 0.7453], ["C", "2i", 0.3404, 0.3565, 0.8584], ["C", "2i", 0.3695, 0.8672, 0.8274], ["C", "2i", 0.3706, 0.4077, 0.7699], ["H", "2i", 0.1298, 0.0459, 0.0594], ["H", "2i", 0.102, 0.3644, 0.966], ["H", "2i", 0.2243, 0.4545, 0.124], ["H", "2i", 0.26, 0.8846, 0.207], ["H", "2i", 0.2727, 0.0955, 0.5476], ["H", "2i", 0.3702, 0.5326, 0.5943], ["H", "2i", 0.4177, 0.9563, 0.6913], ["H", "2i", 0.4807, 0.2752, 0.8981], ["H", "2i", 0.4558, 0.2043, 0.1621], ["H", "2i", 0.4683, 0.6327, 0.2623], ["O", "2i", 0.202, 0.3321, 0.2891], ["O", "2i", 0.3585, 0.1721, 0.4113], ["N", "2i", 0.0461, 0.7342, 0.4903], ["N", "2i", 0.2174, 0.7477, 0.367], ["N", "2i", 0.2424, 0.6755, 0.4487], ["F", "2i", 0.2858, 0.7791, 0.9759]], "relaxed_in": "r²SCAN+rVV10", "starting_structure": "a measured one from the Crystallography Open Database"}, "values": {"mean_charges_e": {"C": 0.22, "H": 0.1, "O": -1.19, "N": -0.54, "F": -0.7}, "charges_of_unlike_sites_e": {"C1": 0.0, "C2": 0.46, "C3": 0.47, "C4": 0.37, "C5": 0.01, "C6": -0.01, "C7": 0.01, "C8": 0.38, "C9": -0.02, "C10": 1.58, "C11": 0.04, "C12": 0.04, "C13": 0.44, "C14": -0.02, "C15": -0.02, "C16": 0.02, "C17": -0.03, "H1": 0.07, "H2": 0.06, "H3": 0.07, "H4": 0.07, "H5": 0.2, "H6": 0.15, "H7": 0.11, "H8": 0.06, "H9": 0.08, "H10": 0.11, "N1": -0.92, "N2": -0.62, "N3": -0.09}, "mean_basin_volumes_Å3": {"C": 9.7, "H": 6.0, "O": 15.5, "N": 12.7, "F": 16.1}}, "ground_state": {"method": "r²SCAN+rVV10", "program": "our DFT code", "energy_above_hull_meV_per_atom": 315, "magnetic_order": "none"}, "notes_on_the_results": {"notes": ["The remaining notes are on the crystal's structure and ground state.", "Its volume ends 7% smaller than in the measured structure from which it began. The calculation leaves out thermal and zero-point expansion."]}, "run_times": {"this_property": ["Our DFT code, r²SCAN+rVV10 single point with Bader charges (66 atoms, 70 k-points): 97 s on 16 vCPUs (Intel Xeon)."]}}